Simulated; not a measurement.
{"formula": "Ag3CuS2", "space_group": "I4_1/a", "property": "Seebeck coefficient against doping and temperature", "of": {"carriers": "electrons"}, "method": {"name": "Boltzmann equation at a constant relaxation time, on r²SCAN's bands with spin–orbit coupling", "program": "The DFT code and BoltzTraP2 26.3.1", "known_error": "In our only tests with gaps over 1 eV in r²SCAN, on three oxides and TiCoSb, whose gaps reach 2.2 eV, it fell short of all 14 measured coefficients, typically by a third."}, "notes": ["BoltzTraP2 interpolated the bands from 256 k-points that symmetry leaves distinct, and misses further points near the edges by about 2 meV.", "Each mass is that of one parabolic band with as many electrons and the same conductivity or Seebeck coefficient.", "The values without an axis are for grains of all orientations side by side.", "While one sign of carrier conducts, the coefficient depends on how the relaxation time changes with energy, and not on its length. The second set of values has scattering in proportion to the density of states, which in doped crystals missed measurements by more, nearly always falling short, and sometimes had the wrong sign.", "The highest power factor is sought among the dopings of 10¹⁷ to 10²¹ per cm³ that give the coefficient the carriers' own sign, and leave the Fermi level within 0.5 eV of the gap.", "Doping only moves the Fermi level in the static crystal's bands, which is crude at 10²¹ per cm³. Phonon drag and polarons are left out, and whether the crystal can be so doped or so heated isn't calculated.", "The remaining notes are on the crystal's structure and ground state.", "r²SCAN puts Cu's and Ag's filled d levels too high, so such a compound's gap is typically 0.6 to 1.1 eV too narrow, and can close."], "caution": "The crystal's structure or ground state is in some doubt; see the notes after the results.", "values": {"net_doping_per_cm3": [1e+18, 1e+19, 1e+20, 1e+21], "seebeck_coefficient_microvolt_per_K": {"300 K": [-454, -271, -137, -32], "600 K": [-589, -393, -211, -63], "900 K": [-645, -450, -258, -91]}, "seebeck_coefficient_with_scattering_by_density_of_states_microvolt_per_K": {"300 K": [-345, -160, -73, -18], "600 K": [-484, -292, -142, -37], "900 K": [-564, -370, -194, -54]}, "seebeck_coefficient_by_axis_microvolt_per_K": {"a": {"300 K": [-452, -270, -136, -31], "600 K": [-588, -392, -209, -62], "900 K": [-642, -448, -256, -89]}, "c": {"300 K": [-456, -273, -138, -34], "600 K": [-592, -396, -214, -66], "900 K": [-649, -454, -262, -94]}}, "conductivity_over_relaxation_time_1e18_per_ohm_m_s": {"300 K": [0.055, 0.54, 5.1, 51], "600 K": [0.052, 0.52, 5.2, 51], "900 K": [0.052, 0.52, 5.1, 49]}, "conductivity_over_relaxation_time_by_axis_1e18_per_ohm_m_s": {"a": {"300 K": [0.056, 0.55, 5.2, 51], "600 K": [0.053, 0.53, 5.3, 50], "900 K": [0.053, 0.52, 5.2, 49]}, "c": {"300 K": [0.051, 0.5, 4.8, 52], "600 K": [0.05, 0.5, 5.0, 51], "900 K": [0.051, 0.5, 5.0, 50]}}, "undoped_seebeck_coefficient_microvolt_per_K": {"900 K": -532}, "undoped_seebeck_coefficient_with_scattering_by_density_of_states_microvolt_per_K": {"900 K": -754}, "undoped_seebeck_coefficient_by_axis_microvolt_per_K": {"a": {"900 K": -518}, "c": {"900 K": -561}}, "undoped_conductivity_over_relaxation_time_1e18_per_ohm_m_s": {"900 K": 0.005}, "undoped_conductivity_over_relaxation_time_by_axis_1e18_per_ohm_m_s": {"a": {"900 K": 0.0051}, "c": {"900 K": 0.0048}}, "undoped_carriers_of_each_sign_per_cm3": {"900 K": 7.9e+16}, "fermi_level_above_the_conduction_band_bottom_eV": {"300 K": [-0.06, 0.01, 0.1, 0.36], "600 K": [-0.2, -0.07, 0.07, 0.35], "900 K": [-0.36, -0.18, 0.02, 0.34]}, "conductivity_mass_in_electron_masses": {"300 K": [0.52, 0.53, 0.55, 0.55], "600 K": [0.54, 0.54, 0.55, 0.56], "900 K": [0.55, 0.55, 0.55, 0.57]}, "seebeck_mass_in_electron_masses": {"300 K": [0.73, 0.8, 1.2, 1.1], "600 K": [1.0, 1.1, 1.1, 1.1], "900 K": [1.1, 1.1, 1.1, 1.1]}, "highest_power_factor_over_relaxation_time_1e10_W_per_m_K2_s": {"300 K": 10, "600 K": 27, "900 K": 46}, "doping_at_that_power_factor_per_cm3": {"300 K": 2e+20, "600 K": 3e+20, "900 K": 4e+20}, "seebeck_coefficient_at_that_power_factor_microvolt_per_K": {"300 K": -109, "600 K": -136, "900 K": -145}, "gap_of_these_bands_eV": 1.33}, "structure": {"origin_choice": 2, "cell": {"a": 9.183, "c": 10.935}, "sites": [["Ag", "8c", 0, 0, 0], ["Ag", "16f", 0.1421, 0.0044, 0.5757], ["Cu", "8e", 0, 0.25, 0.4723], ["S", "16f", 0.0145, 0.4847, 0.7776]], "relaxed_in": "r²SCAN", "starting_structure": "a calculated one from the Materials Project"}, "ground_state": {"method": "r²SCAN", "program": "dft", "energy_above_hull_meV_per_atom": 13, "magnetic_order": "none"}, "notes_on_the_results": {"notes": ["The bands have a gap of 1.33 eV, against a gap of 1.35 eV without spin–orbit coupling.", "Within 0.3 eV of their bottom, the conduction bands have minima at Γ (one valley) and at Γ (one valley, shared by 2 bands, 0.07 eV higher).", "The undoped values hang on the gap, and the coefficient above all on the assumption that electrons and holes have the same relaxation time. At 900 K they hold only for a perfect crystal, since a real one's defects can outnumber so few carriers. At 300 and 600 K the gap is too wide for the sums to give them.", "The remaining notes are on the crystal's structure and ground state.", "The crystal's relaxation moved far from the starting structure."]}, "run_times": {"this_property": ["r²SCAN+SOC single point with band energies, 4 runs (24 atoms, 3×3×3 k-mesh): from 61 s (bands at 18 k-points) to 3.8 min (bands at 110 k-points) on 16 vCPUs (Intel Xeon), summing to 12 min.", "BoltzTraP2, band interpolation and Boltzmann transport (24 atoms, 19 bands, 256 irreducible k-points): 4 s on 4 vCPUs (AMD EPYC).", "BoltzTraP2, band interpolation and search for valleys (24 atoms, 19 bands, 256 irreducible k-points): 2 s on 4 vCPUs (AMD EPYC).", "Together these used 3.2 vCPU-hours."]}}